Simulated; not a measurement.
{"formula": "Zn2GeO4", "space_group": "Fd-3m", "property": "refractive index and optical absorption", "method": {"name": "r²SCAN by independent particles, moved to HSE06's gap, without excitons, local fields, phonons or spin–orbit coupling", "program": "dft", "known_error": "In our tests on 54 crystals with direct gaps over 1.2 eV, it missed the refractive index measured below the gap by 3% on average, while Abbe numbers were about a quarter too high, and absorption near the edge was often only half the measured."}, "notes": ["The onsets share the error of HSE06's gap. In our tests on 31 oxides and halides of Zn, Cd, Ga, In, Ge, Sn or Sb, HSE06's gap was nearly always narrower than the measured one, by 0.55 eV on average.", "The remaining notes are on the crystal's structure and ground state.", "The gap of an oxide of Zn, Cd, In or tetravalent Sn in r²SCAN is often half the real one."], "caution": "The crystal's structure or ground state is in some doubt; see the notes after the results.", "values": {"refractive_index_at_long_wavelengths": 1.93, "electronic_permittivity": 3.73, "refractive_index_at_589_nm": 1.97, "abbe_number": 36, "onset_of_direct_absorption_at_1_per_μm_eV": 4.18, "onset_above_band_gap_eV": 0.71, "onset_of_direct_absorption_at_10_per_μm_eV": 4.85, "direct_absorption_at_589_nm_per_μm": 0, "efficiency_of_an_ideal_solar_cell_0.5_μm_thick_by_direct_absorption_percent": 0.1}, "measured": ["Measured on Zn2GeO4 (hexagonal, R-3): refractive index 1.769 (at 589 nm, in the basal plane)."], "structure": {"origin_choice": 2, "cell": {"a": 8.329}, "sites": [["Zn", "16c", 0, 0, 0], ["Ge", "8b", 0.375, 0.375, 0.375], ["O", "32e", 0.2514, 0.2514, 0.2514]], "relaxed_in": "r²SCAN", "starting_structure": "a calculated one from the Open Quantum Materials Database"}, "ground_state": {"method": "r²SCAN", "program": "dft", "energy_above_hull_meV_per_atom": 44, "magnetic_order": "none"}, "notes_on_the_results": {"notes": ["Every transition is moved up by 1.26 eV, which makes the least direct gap 3.47 eV, as in HSE06. That is also its band gap.", "The transition across r²SCAN's least direct gap, at Γ, is forbidden or nearly so: its Kane energy 2|p|²/m is under 0.01 eV. The first transition at that point whose mean Kane energy is 1 eV or more lies 1.03 eV higher.", "Direct absorption that is under 1 per μm, but can still matter in a thick piece, begins at the least direct gap of 3.47 eV.", "Up to 10 eV, the mean ε₂, smoothed, has peaks of 2.6 at 7.1 eV and 3.6 at 9.5 eV.", "The remaining notes are on the crystal's structure and ground state.", "The crystal lies 44 meV per atom above another structure of this formula, one from Alexandria in space group P4_122.", "Another structure of this formula, a measured one (COD 9014631) in space group R-3, lies 36 meV per atom below the crystal."]}, "run_times": {"this_property": ["HSE06 single point (14 atoms, 4×4×4 k-mesh): 10 s on 16 vCPUs (AMD EPYC).", "r²SCAN single point with independent-particle optics, 2 runs (14 atoms, 5×5×5 k-mesh): 8 s (1 k-point for the optics, 19 empty bands) and 66 s (36 empty bands) on 4 vCPUs (AMD EPYC).", "Together these used 7.6 vCPU-minutes."]}}